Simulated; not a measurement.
{"formula": "Y3Sc5", "space_group": "Pmm2", "property": "a calculation that gave no result", "of": {"calculation": "magnetocrystalline anisotropy", "settings": {"functional": "r2SCAN", "self-consistent": false}}, "method": {"name": "magnetocrystalline anisotropy, for the crystal as relaxed in r²SCAN", "program": "dft"}, "notes": ["The remaining notes are on the crystal's structure and ground state.", "r²SCAN can give a metal moments that are too large, or that the real one lacks, and can choose the wrong order."], "structure": {"cell": {"a": 3.435, "b": 5.505, "c": 11.874}, "sites": [["Y", "1a", 0, 0, 0], ["Y", "1b", 0, 0.5, 0.1778], ["Y", "1c", 0.5, 0, 0.2739], ["Sc", "1a", 0, 0, 0.5197], ["Sc", "1b", 0, 0.5, 0.6798], ["Sc", "1c", 0.5, 0, 0.7527], ["Sc", "1d", 0.5, 0.5, 0.4416], ["Sc", "1d", 0.5, 0.5, 0.9145]], "relaxed_in": "r²SCAN", "starting_structure": "a calculated one from the Alexandria database"}, "ground_state": {"method": "r²SCAN", "program": "dft", "energy_above_hull_meV_per_atom": 43, "magnetic_order": "ferromagnetic"}, "notes_on_the_results": {"notes": ["The anisotropy is not settled, since the spins' response to spin–orbit coupling could not be solved."]}, "run_times": {"this_calculation": ["r²SCAN single point with force-theorem magnetic anisotropy, stopped by an error (8 atoms, 216 k-points, spin-polarised): 99 s on 16 vCPUs (Intel Xeon)."]}}